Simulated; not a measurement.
{"formula": "PbLa2S4", "space_group": "I-42d", "property": "band gap", "method": {"name": "HSE06, without phonons or spin–orbit coupling, but for the values that name the coupling", "program": "dft", "known_error": "In our tests on 56 compounds of Tl, Pb or Bi, HSE06 without spin–orbit coupling missed the measured gap by 0.5 eV on average, and was usually too wide."}, "notes": ["HSE06's band edges were sought on its k-mesh, at points where the ground state's bands lie at or near their edges, and where its own levels pointed to a narrower gap. So a place that symmetry doesn't fix is usually taken from those bands, and is only rough.", "The change that spin–orbit coupling makes to the gap is from HSE06 made self-consistent with it.", "In our tests on 16 gaps under 4 eV, HSE06 with the coupling was 0.2 eV narrower than measured on average, and it can be 1 eV narrower in an ionic crystal.", "Coordinates of k are in the reciprocal axes of the conventional cell."], "caution": "The crystal's structure or ground state is in some doubt; see the notes after the results.", "values": {"band_gap_eV": 2.78, "gap_type": "indirect", "valence_top_at": "near k = (0.46, 0.46, 0.06)", "conduction_bottom_at": "near k = (0, 0, 0.33)", "least_direct_gap_eV": 3.07, "least_direct_gap_at": "near k = (0, 0, 0.33)", "band_gap_with_spin_orbit_eV": 2.53, "least_direct_gap_with_spin_orbit_eV": 2.8}, "structure": {"cell": {"a": 8.831, "c": 8.785}, "sites": [["Pb", "4a", 0, 0, 0], ["La", "8d", 0.3642, 0.25, 0.125], ["S", "16e", 0.0739, 0.1748, 0.3085]], "relaxed_in": "r²SCAN", "starting_structure": "a calculated one from the Materials Project"}, "ground_state": {"method": "r²SCAN", "program": "dft", "energy_above_hull_meV_per_atom": 14, "band_gap_eV": 2.44, "band_gap_with_spin_orbit_eV": 2.18, "magnetic_order": "none"}, "notes_on_the_results": {"notes": ["The remaining notes are on the crystal's structure and ground state.", "Learned potentials relaxed some other structures of this formula and put them higher, and DFT didn't calculate them, so one may still be lower."]}, "run_times": {"this_property": ["HSE06 single point with band energies, 2 runs (14 atoms): 10 s (16 k-points, bands at 4 k-points) and 33 s (3×3×3 k-mesh, bands at 7 k-points) on 16 vCPUs.", "HSE06+SOC single point with band energies (14 atoms, 16 k-points, bands at 4 k-points): 2.1 min on 16 vCPUs (AMD EPYC).", "Together these used 45 vCPU-minutes."]}}